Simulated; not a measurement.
{"formula": "Bi2ZnO4", "space_group": "C2/m", "property": "lattice thermal conductivity", "of": {"temperature_K": 300}, "method": {"name": "the phonons' Boltzmann equation with three-phonon, four-phonon and isotope scattering, and wave-like tunnelling between branches, on forces from r²SCAN+rVV10", "program": "The DFT code, phono3py 4.13 and FourPhonon 1.3, with our own scripts for the force constants", "known_error": "In our tests near 300 K, some in PBEsol, crystals that were too anharmonic for this method or had imaginary modes came out at 0.3 to 4 times the measured value."}, "notes": ["The crystal is taken as perfectly ordered, and any mixing of its elements on one kind of site, as in a solid solution, would usually lower the conductivity, and greatly if their masses differ widely.", "Wavevectors q are in the reciprocal axes of the conventional cell.", "The vibrations are calculated without spin–orbit coupling, which can shift them with such heavy atoms.", "The remaining notes are on the crystal's structure and ground state.", "The gap of an oxide of Zn, Cd, In or tetravalent Sn in r²SCAN+rVV10 is often half the real one."], "caution": "Some of these results are doubtful; see the notes after them.", "values": {"conductivity_W_per_m_K": null}, "structure": {"cell": {"a": 10.231, "b": 3.401, "c": 6.598, "beta": 116.25}, "sites": [["Bi", "4i", 0.1994, 0, 0.7242], ["Zn", "2a", 0, 0, 0], ["O", "4i", 0.17, 0, 0.3027], ["O", "4i", 0.3763, 0, 0.0579]], "relaxed_in": "r²SCAN+rVV10", "starting_structure": "a calculated one from the Materials Project"}, "ground_state": {"method": "r²SCAN+rVV10", "program": "dft", "energy_above_hull_meV_per_atom": 57, "magnetic_order": "none"}, "notes_on_the_results": {"notes": ["The conductivity isn't settled, since at 300 K the calculated widths of its phonons are on average 19.2% of their frequencies, counting none as over 100%, and we trust this perturbation theory only up to 8%. Without four-phonon scattering, whose calculated rates are unsure once they are so high, the mean width would be 11.9%. The fitted force constants give no imaginary phonon.", "The solution itself came to 1.42 W/(m K), as a mean over directions. That and the figures below may be far off, and count as no values. In our tests, crystals that were too anharmonic mostly came out at 0.4 to 0.9 times their measured conductivities, but CuI at 4 times. The force constants were fitted to the forces in 206 randomly displaced supercells, with Born charges found by perturbation theory with r²SCAN.", "By direction, the solution came to 1.36 W/(m K) along a, 1.60 along b and 1.36 along c, and its principal values are 1.27, 1.39 and 1.60. The lowest lies 31° from the normal to b and c.", "The heat capacity is 2.39 MJ/(m³ K). In displacements as large as classical thermal motion's, the cubic forces are 16% of the harmonic ones. The strongest bonds set that figure, which says little of a loosely held atom. Over all the modes, most of which carry little heat, the phonons' widths are on average 19.2% of their frequencies, and would be 11.9% without four-phonon scattering. Four-phonon collisions make 27% of the scattering of those that carry the heat.", "Half of the heat is carried by phonons below 45 cm⁻¹, and nine tenths below 383, in a spectrum that reaches 581. Half is carried by free paths of over 2.7 nm, in modes that hold 1.7% of the heat capacity. Half is carried by phonons that are faster than 2.3 km/s, and half by those that live longer than 1.5 ps. These medians follow whichever modes still carry the heat, so more scattering can raise them.", "By frequency, in steps of 50 cm⁻¹ from zero, the shares of the heat are 54, 14, 5, 2, 5, 5, 3, 4, 3 and 2%, with 3% above 500. By branch, counted from the lowest at each wavevector, the first 6 carry 13, 28, 20, 4, 2 and 4%, and the other 15 together 29%.", "These are the 8 modes with the largest shares of the heat on this mesh of 1,530 wavevectors, each with its number of equivalent wavevectors, its frequency, speed and lifetime, and their joint share: branch 2 at q = (0, 0, 1/9), ×2, 14 cm⁻¹, 2.8 km/s, 74 ps, 5.9%; branch 3 at q = (0, 0, 1/9), ×2, 21 cm⁻¹, 3.6 km/s, 29 ps, 4.0%; branch 3 at q = (1/5, 0, 0), ×2, 27 cm⁻¹, 3.5 km/s, 16 ps, 2.3%; branch 3 at q = (1/5, 0, −1/9), ×2, 27 cm⁻¹, 3.8 km/s, 12 ps, 1.9%; branch 3 at q = (0, 1/17, 1/9), ×4, 32 cm⁻¹, 3.7 km/s, 7.4 ps, 1.8%; branch 2 at q = (1/5, 0, −1/9), ×2, 16 cm⁻¹, 2.7 km/s, 20 ps, 1.7%; branch 2 at q = (0, 1/17, 0), ×2, 11 cm⁻¹, 1.9 km/s, 43 ps, 1.6%; branch 2 at q = (1/5, 0, 0), ×2, 13 cm⁻¹, 2.1 km/s, 27 ps, 1.4%. The modes nearest Γ also stand for the longer waves that the mesh misses, so their shares, and those of the lowest frequencies, depend on the mesh. The four-phonon rates are sampled at random, so the lifetime and share of a mode that is scattered mostly that way can be far off.", "It would be 31% higher without four-phonon scattering, the same with one isotope of each element, and 1% lower by relaxation times, which treat every collision as resisting the flow. Tunnelling between modes gives 37% of it, or 0.52 W/(m K), which is left out of the shares of the heat above. Our own correction for the longest sound waves, which phono3py's mesh samples poorly, gives 8% of the conductivity. In grains of 100 nm, whose walls scatter every phonon, it is 1.27 W/(m K), or 89% as much. That includes 0.52 W/(m K) of tunnelling, which was calculated again with the walls' scattering added to the modes' widths. Of the heat in those grains, tunnelling aside, half is carried below 57 cm⁻¹ and nine tenths below 399, and the lowest three branches carry 54%. With tunnelling, the conductivity within such a grain is 1.18 W/(m K) along a, 1.53 along b and 1.19 along c. Tunnelling isn't calculated again for the mean values without four-phonon scattering and with one isotope of each element, but is held at 0.52 W/(m K).", "By the fitted force constants, the lowest optical mode at Γ is 55 cm⁻¹, moving the atoms mostly along b, with 84% of its kinetic energy on Zn and 10% on O; and the lowest mode of the waves that double the cell, at q = (1, 0, 1/2), is 26 cm⁻¹, moving the atoms mostly along b, with 62% of its kinetic energy on Bi and 36% on Zn. Under 40 cm⁻¹ the fit can be off by tens of cm⁻¹, and can hide a weak instability. A mode can be low because its atoms are heavy, so these shares needn't show which atom is held most loosely.", "At 300 K its phonons are strongly damped. Heat then also shifts their frequencies, which is left out, and can change the value by a third or more.", "A separate calculation of its harmonic spectrum, by frozen waves, found no imaginary mode at its own wavevectors.", "The remaining notes are on the crystal's structure and ground state.", "The crystal's relaxation began in space group P-1 with 14 atoms in the primitive cell, and ended within 0.03 Å of the higher symmetry of space group C2/m."]}, "run_times": {"this_property": ["Drawing of randomly displaced supercells: 2 s on 4 vCPUs (AMD EPYC).", "r²SCAN+rVV10 single point, 196 runs: from 6 s (21 atoms, 2×2×2 k-mesh) to 20 s (35 atoms, 8 k-points) on 4 vCPUs (AMD EPYC), summing to 41 min.", "r²SCAN+rVV10 single point, 14 runs (35 atoms): from 8 s (12 k-points) to 13 s (18 k-points) on 16 vCPUs (AMD EPYC), summing to 2.4 min.", "r²SCAN DFPT permittivity and Born charges with their ground state (7 atoms, 160 k-points, further k-points of its own for the field's response): 14 s on 16 vCPUs (AMD EPYC).", "phono3py and FourPhonon, phonon Boltzmann transport with three-phonon scattering and randomly sampled four-phonon processes, after a fit of force constants to given forces (7 atoms, 1,530 three-phonon q-points): 6.1 min on 16 vCPUs (AMD EPYC).", "Together these used 5.0 vCPU-hours."]}}